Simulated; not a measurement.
{"formula": "TiCoRhCu", "space_group": "Pmmm", "property": "Bader charges", "method": {"name": "r²SCAN, with Bader's analysis of the density", "program": "our DFT code", "known_error": "In our tests on over 100 crystals, our DFT code's and VASP's mean charges of an element differed by 0.01 e in the median, and by about 0.3 e at most, in perchlorates, where our DFT code's match a calculation with all the electrons."}, "notes": ["A Bader charge is not an oxidation state: in a salt it's usually smaller, and in an alloy it also counts how the atoms share the space.", "Our own script averages the atoms' charges, and gives any maximum of the density on a bond between two like atoms of a non-metal or metalloid to those atoms.", "Electrons between the atoms, as in an electride, count as an atom's unless the density has a maximum there.", "The remaining notes are on the crystal's structure and ground state.", "r²SCAN puts the magnetic metals Cr, Fe and Co too low in energy beside many of their compounds, so one that has been made can seem unstable, most of all where that element is among its competing phases.", "r²SCAN can give a metal moments that are too large, or that the real one lacks, and can choose the wrong order."], "values": {"mean_charges_e": {"Ti": 1.46, "Co": -0.25, "Rh": -0.93, "Cu": -0.29}, "mean_basin_volumes_Å3": {"Ti": 9.1, "Co": 12.6, "Rh": 16.9, "Cu": 12.2}}, "structure": {"cell": {"a": 3.51, "b": 3.775, "c": 3.833}, "sites": [["Ti", "1a", 0, 0, 0], ["Co", "1d", 0.5, 0, 0.5], ["Rh", "1f", 0.5, 0.5, 0], ["Cu", "1g", 0, 0.5, 0.5]], "relaxed_in": "r²SCAN", "starting_structure": "a calculated one from the Alexandria database"}, "ground_state": {"method": "r²SCAN", "program": "our DFT code", "energy_above_hull_meV_per_atom": 63, "magnetic_order": "ferromagnetic"}, "run_times": {"this_property": ["Our DFT code, r²SCAN single point with Bader charges (4 atoms, 4,200 k-points, spin-polarised): 48 s on 16 vCPUs (AMD EPYC)."]}}